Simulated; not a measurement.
{"formula": "Ta2Cu3Ge", "space_group": "P6_3/mmc", "property": "electric field gradients and quadrupole couplings", "method": {"name": "r²SCAN", "program": "dft", "known_error": "In our tests on 74 crystals, 83 quadrupole couplings of various elements lay typically 10% from the measured ones, and within 25% four times in five, though small ones can be far off."}, "notes": ["The gradients are for atoms at rest. Vzz is the tensor's principal value of largest size. A coupling is the size of eQVzz/h, for the isotope's tabulated quadrupole moment Q (Stone, IAEA, INDC(NDS)-0833, 2021).", "Spin–orbit coupling is left out, which can move the gradients at and beside Ta. In our tests it moved some heavy elements' by next to nothing, and Bi's in Bi₂Se₃ by over half."], "caution": "Some of these results are doubtful; see the notes after them.", "structure": {"cell": {"a": 4.911, "c": 7.909}, "sites": [["Ta", "4f", "1/3", "2/3", 0.0631], ["Cu", "6h", 0.8281, 0.6562, 0.25], ["Ge", "2a", 0, 0, 0]], "relaxed_in": "r²SCAN", "starting_structure": "a calculated one from the Alexandria database"}, "values": {"sites": {"Ta": {"Vzz_1e21_V_per_m2": -4.61, "asymmetry": 0.0, "isotope": "181Ta", "quadrupole_coupling_size_MHz": 353, "highest_NQR_line_MHz": 75.7}, "Cu": {"Vzz_1e21_V_per_m2": -2.33, "asymmetry": 0.58, "Vzz_axis": "at right angles to c", "isotope": "63Cu", "quadrupole_coupling_size_MHz": 12.4, "highest_NQR_line_MHz": 6.54}, "Ge": {"Vzz_1e21_V_per_m2": 3.49, "asymmetry": 0.0, "isotope": "73Ge", "quadrupole_coupling_size_MHz": 16.5, "highest_NQR_line_MHz": 2.75}}}, "ground_state": {"method": "r²SCAN", "program": "dft", "energy_above_hull_meV_per_atom": 87, "magnetic_order": "none"}, "notes_on_the_results": {"notes": ["By Löwdin's projections, Cu's d orbitals hold 9.66 electrons, and dxy + dx²−y² − (dxz + dyz)/2 − dz² is +0.01, with z along the axis of Vzz. These counts move charge from anions to cations, so they compare only between sites with like neighbours, and to about 0.03 electron. A positive imbalance makes Vzz more positive, but uneven p orbitals, which aren't counted, often outweigh it.", "At Ta and Ge, a coarser mesh of k-points may change the gradient by up to a quarter, or by 0.04 × 10²¹ V/m² where it is small."]}, "run_times": {"this_property": ["r²SCAN single point with electric field gradients (12 atoms, 1,352 k-points): 12 s on 16 vCPUs (Intel Xeon).", "r²SCAN single point with electric field gradients (12 atoms, 700 k-points): 34 s on 4 vCPUs (Intel Xeon).", "r²SCAN single point (12 atoms, 700 k-points): 51 s on 4 vCPUs (Intel Xeon).", "Together these used 8.9 vCPU-minutes."]}}